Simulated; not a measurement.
{"formula": "SrCo2Si", "space_group": "P6_3/mmc", "property": "plasma frequency and Fermi velocity", "method": {"name": "r²SCAN", "program": "The DFT code and BoltzTraP2 26.3.1", "known_error": "In our tests on 28 metals, its plasma frequencies missed the measured ones by 13% in the median and were mostly too high, most of all in the magnets Fe and FeSn, at 1.7 and 2.6 times the measured."}, "notes": ["BoltzTraP2 interpolated the bands from 3408 irreducible k-points. The sums over the Fermi surface are at 300 K, without spin–orbit coupling. The plasma frequency is Drude's, unscreened. All electrons are taken to have one mean free path λ, which isn't calculated. Correlations that make electrons heavier are left out.", "These are the figures of the magnetic order that is given, and can change much with that order.", "The remaining notes are on the crystal's structure and ground state.", "r²SCAN puts the magnetic metals Cr, Fe and Co too low in energy beside many of their compounds, so one that has been made can seem unstable, most of all where that element is among its competing phases.", "r²SCAN can give a metal moments that are too large, or that the real one lacks, and can choose the wrong order."], "caution": "Some of these results are doubtful; see the notes after them.", "values": {"plasma_frequency_eV": 4.03, "rms_fermi_velocity_1e5_m_per_s": 7.55, "resistivity_times_mean_free_path_1e-16_ohm_m2": 25.0, "lowest_plasma_frequency_eV": 0.09, "highest_plasma_frequency_eV": 4.93, "resistivity_times_mean_free_path_along_best_axis_1e-16_ohm_m2": 16.7, "resistivity_times_mean_free_path_along_worst_axis_1e-16_ohm_m2": null}, "structure": {"cell": {"a": 4.072, "c": 10.823}, "sites": [["Sr", "2c", "1/3", "2/3", 0.25], ["Co", "4f", "1/3", "2/3", 0.5177], ["Si", "2a", 0, 0, 0]], "relaxed_in": "r²SCAN", "starting_structure": "a calculated one from the Alexandria database"}, "ground_state": {"method": "r²SCAN", "program": "dft", "energy_above_hull_meV_per_atom": 32, "magnetic_order": "antiferromagnetic"}, "notes_on_the_results": {"notes": ["The plasma frequency is 4.93 eV in the ab plane and 0.09 along c, with a root mean square of 4.03. On their own k-mesh, these sums have 0.21 states per eV and atom at the Fermi level.", "The resistivity times λ is 16.7 × 10⁻¹⁶ Ω m² in the ab plane and 12000 along c, with a harmonic mean of 25.0. A product of over 999 isn't given as a value, since it is only rough, and the k-mesh's noise can make it far too low.", "A plasma frequency under 0.2 eV may be mostly the k-mesh's noise."]}, "run_times": {"this_property": ["r²SCAN single point with band energies, 14 runs (8 atoms, 720 k-points, spin-polarised): from 14 s to 42 s (both of those: bands at 320 k-points) on 16 vCPUs, summing to 5.7 min.", "BoltzTraP2, band interpolation and Boltzmann transport, 4 runs (8 atoms, 8 bands): from 10 s (81 irreducible k-points) to 16 s (1,139 irreducible k-points) on 4 vCPUs (Intel Xeon), summing to 51 s.", "BoltzTraP2, band interpolation and Boltzmann transport (8 atoms, 8 bands, 3,408 irreducible k-points): 49 s on 32 vCPUs (Intel Xeon).", "Together these used 2.0 vCPU-hours."]}}